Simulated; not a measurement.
{"formula": "MgV3Ru4", "space_group": "P4/mmm", "property": "relaxed structure and formation energy", "method": {"name": "r²SCAN", "program": "dft", "known_error": "On magnetic metals in our tests, it missed measured formation enthalpies by 0.08 eV per atom and volumes by 2% on average. Its competing phases and elements may have used any of our builds. Put on one zero, their energies agreed within 0.13 meV per atom in nine of ten, but about one magnetic run in fifty ended in another state."}, "notes": ["A learned potential took the relaxation's first steps, and DFT finished it. No distortion of lower symmetry was looked for, except any that an order of spins or orbitals brings, so the crystal may be unstable against one.", "The hull is built from a list of measured and predicted phases of these elements, in the same method. Most of those were relaxed by a learned potential and then loosely by DFT, which in a few left the potential's cell as it was.", "In our tests the cohesive energies of 22 transition metals missed by 0.4 eV per atom on average, and a compound carries its elements' errors in proportion.", "The states at the Fermi level are averaged over about 0.1 eV.", "A label such as V1 counts that element's sites, in the structure's order.", "The formation energy is relative to hcp Mg, bcc V and hcp Ru.", "Our list of phases has no other structure of this formula, so none was compared."], "caution": "Some of these results are doubtful; see the notes after them.", "structure": {"cell": {"a": 2.995, "c": 12.28}, "sites": [["Mg", "1a", 0, 0, 0], ["V", "1b", 0, 0, 0.5], ["V", "2g", 0, 0, 0.2498], ["Ru", "2h", 0.5, 0.5, 0.1438], ["Ru", "2h", 0.5, 0.5, 0.3801]], "relaxed_in": "r²SCAN", "before_relaxation": {"source": "a guess, made by putting other elements into another crystal's structure, and relaxing or resizing it with learned potentials", "space_group": "P4/mmm", "cell": {"a": 2.999, "c": 12.277}, "sites": [["Mg", "1a", 0, 0, 0], ["V", "1b", 0, 0, 0.5], ["V", "2g", 0, 0, 0.249], ["Ru", "2h", 0.5, 0.5, 0.1433], ["Ru", "2h", 0.5, 0.5, 0.3808]]}}, "values": {"formation_energy_eV_per_atom": -0.349, "energy_above_hull_meV_per_atom": 4, "cohesive_energy_eV_per_atom": 5.46, "band_gap_eV": 0.0, "states_at_fermi_level_per_eV_per_atom": 0.64, "unenhanced_sommerfeld_coefficient_mJ_per_K2_per_mol_of_atoms": 1.51, "density_g_per_cm3": 8.77, "volume_Å3_per_atom": 13.77, "magnetic_order": "ferromagnetic", "kind_of_order_is_decided_in_this_method": false, "net_moment_μB_per_formula_unit": 0.71, "dimensions_of_bonding": 3, "is_polar": false, "nearest_neighbours_Å": {"V–Ru": 2.49, "Mg–Ru": 2.76}, "neighbours": {"Mg": "8 Ru at 2.76 Å, 4 Mg at 2.99 Å and 2 V at 3.07 Å", "V1": "8 Ru at 2.58 Å and 6 V (4 at 2.99 and 2 at 3.07 Å)", "V2": "8 Ru (4 at 2.49 and 4 at 2.65 Å), 5 V (4 at 2.99 and 1 at 3.07 Å) and 1 Mg at 3.07 Å", "Ru1": "4 V at 2.49 Å, 4 Mg at 2.76 Å and 5 Ru (1 at 2.90 and 4 at 2.99 Å)", "Ru2": "8 V (4 at 2.58 and 4 at 2.65 Å) and 6 Ru (1 at 2.90, 1 at 2.94 and 4 at 2.99 Å)"}, "lowest_mixture_of_other_formulas": [{"formula": "MgV2Ru3", "space_group": "P4/mmm", "share_of_atoms": 0.75, "formation_energy_eV_per_atom": -0.361, "structure_is_from": "OQMD"}, {"formula": "V5Ru3", "space_group": "Cmmm", "share_of_atoms": 0.125, "formation_energy_eV_per_atom": -0.367, "structure_is_from": "Alexandria"}, {"formula": "V3Ru5", "space_group": "Pbam", "share_of_atoms": 0.125, "formation_energy_eV_per_atom": -0.29, "structure_is_by_analogy": true}], "energy_above_that_mixture_meV_per_atom": 4}, "notes_on_the_results": {"notes": ["The relaxed crystal is itself among the listed phases, one built by analogy with a form of V₃Ru₄Be.", "The magnetic order is undecided, since the lowest states are too close to rank with confidence. DFT often gives a metal weak moments that the real one lacks, so this one's may not be real."]}, "run_times": {"relaxation_and_ground_state": ["The learned potential PET-OMat, first guess at the structure, which DFT may not use (8 atoms): 12 s on 4 vCPUs (AMD EPYC).", "r²SCAN single point, 10 runs: from 7 s (8 atoms, 288 k-points, light settings) to 45 s (8 atoms, 784 k-points, spin-polarised) on 4 vCPUs (AMD EPYC), summing to 4.0 min.", "r²SCAN single point (16 atoms, 392 k-points, spin-polarised): 26 s on 16 vCPUs (AMD EPYC).", "r²SCAN relaxation, 4 runs (spin-polarised): from 12 s (8 atoms, 324 k-points, 5 steps) to 37 s (16 atoms, 392 k-points, 4 steps) on 16 vCPUs (AMD EPYC), summing to 78 s.", "r²SCAN single point, 4 runs (16 atoms, 144 k-points, spin-polarised, light settings): 46 to 69 s each on 4 vCPUs (AMD EPYC), summing to 4.0 min.", "r²SCAN single point, 4 runs (16 atoms, 144 k-points, spin-polarised, light settings): 58 to 74 s each on 16 vCPUs (AMD EPYC), summing to 4.3 min.", "r²SCAN single point with band energies (8 atoms, 784 k-points, bands at 207 k-points, spin-polarised): 23 s on 16 vCPUs (AMD EPYC).", "Together these used 2.3 vCPU-hours."]}}